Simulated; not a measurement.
{"formula": "Ga2SbAs", "space_group": "I-42d", "property": "point defect", "of": {"defect": "Sb on Ga's site"}, "method": {"name": "HSE06 supercell at one k-point, with the atoms held where r²SCAN+rVV10 left them after a search in PBEsol, and corrected for its size", "program": "VASP 6.6.1, with our DFT code for the band gap and the permittivities, our DFT code for the step to the valence-band top, and pydefect 0.10.1 for the correction", "known_error": "This sort of defect wasn't checked systematically, but donors' levels deeper than 0.1 eV were 0.3 eV from measured ones on average, and anion vacancies' 0.5 eV. Any check of this hybrid's levels against measurement, here or in the notes, used r²SCAN's step from the supercell's highest filled level to the valence-band top. None was repeated with the hybrid's own step, which is used here. That step is calculated in our DFT code, and is taken to be the same in VASP."}, "notes": ["Charges from +2 to −4 were calculated, in a supercell of 48 atoms whose images lie 11.0 Å apart. There, at one mean-value k-point, away from Γ, VASP relaxed 22 defect structures with PBEsol, and then, with r²SCAN+rVV10, the best at each charge that the defect held. A relaxation stops, often at its first step in the second functional, once it is predicted to gain under 4 meV more in the first or 8 meV in the second, and that gain is counted. One that runs out of steps may have up to 50 meV left. The size correction (after Kumagai and Oba) uses a static permittivity of 15.0 to 15.2 by axis.", "Only the nearest neighbours are listed, so longer bonds may be left out.", "The remaining notes are on the crystal's structure and ground state.", "Without spin–orbit coupling, a narrow gap in r²SCAN+rVV10 of a compound of Sb, Te, Hg or Tl can be too wide as well as too narrow.", "With spin–orbit coupling a gap in r²SCAN+rVV10 is usually too narrow, so it needn't be nearer the real one than the gap without."], "values": {"host_band_gap_eV": 1.07, "stable_charges": [2, 1, 0], "transition_levels": [{"charges": "+2/+1", "above_valence_band_eV": 0.51, "below_conduction_band_eV": 0.56}, {"charges": "+1/0", "above_valence_band_eV": 0.81, "below_conduction_band_eV": 0.26}]}, "structure": {"cell": {"a": 5.88, "c": 11.717}, "sites": [["Ga", "8d", 0.2749, 0.25, 0.125], ["Sb", "4a", 0, 0, 0], ["As", "4b", 0, 0, 0.5]], "relaxed_in": "r²SCAN+rVV10", "starting_structure": "a calculated one from the Alexandria database"}, "ground_state": {"method": "r²SCAN+rVV10", "program": "our DFT code", "energy_above_hull_meV_per_atom": 17, "magnetic_order": "none"}, "notes_on_the_results": {"notes": ["VASP then ran HSE06 on five of the defect's structures and on the perfect cell, with the atoms held. Those are the states that were stable in r²SCAN or might become so, and the hybrid hasn't tested any other charge. The valence-band top is the perfect cell's highest level, moved by HSE06's own step from its k-point to the true top, and the gap of 1.1 eV is HSE06's by our DFT code. These values leave out spin–orbit coupling, which narrows the ground state's gap by 0.15 eV. The step from the perfect cell's highest filled level to the valence-band top is 0.28 eV, by two HSE06 runs in our DFT code on r²SCAN+rVV10's structures: the perfect supercell at its one k-point, and the crystal's own cell on a k-mesh. Having only one k-point shifts that level, usually downwards through the exact exchange, and counting the step from it cancels that error.", "As the Fermi level rises through the gap, the defect's charge goes from +2 to +1, then 0. (+2/+1) lies 0.51 eV above the valence-band top and 0.56 eV below the conduction-band bottom. (+1/0) lies 0.81 eV above the valence-band top and 0.26 eV below the conduction-band bottom. No negative state was found to be stable in the gap.", "Counting from the valence-band top, the study from r²SCAN+rVV10's energies, in the same gap, has (+2/+1) at 0.36 eV; (+1/0) at 0.68 eV.", "At a charge of +2, it has 2 As at 2.63 Å and 2 Sb at 2.81 Å, where Ga had 2 As at 2.46 Å and 2 Sb at 2.63 Å. At a charge of +1, with one unpaired electron and 74% of the atoms' spin on two As and two Sb, it has 2 As at 2.71 Å and 2 Sb at 2.85 Å, where Ga had 2 As at 2.46 Å and 2 Sb at 2.63 Å. At a charge of 0, it has 2 As at 2.74 to 2.77 Å and 2 Sb at 2.90 Å, where Ga had 2 As at 2.46 Å and 2 Sb at 2.63 Å, and lies 0.4 Å off the site."]}, "run_times": {"this_property": ["Our DFT code, r²SCAN single point, 2 runs (8 atoms): 12 s (200 k-points) and 13 s (75 k-points) on 4 vCPUs.", "Our DFT code, r²SCAN single point with band energies, 3 runs (8 atoms): from 8 s (5×5×5 k-mesh, bands at 4 k-points) to 15 s (147 k-points, bands at 3 k-points) on 4 vCPUs (Intel Xeon), summing to 37 s.", "Our DFT code, HSE06 single point with band energies (8 atoms, 75 k-points, bands at 2 k-points): 61 s on 16 vCPUs (AMD EPYC).", "Our DFT code, r²SCAN DFPT Γ-point phonons, permittivity and Born charges with their ground state (8 atoms, 200 k-points, further k-points of its own for the field's response): 78 s on 16 vCPUs (AMD EPYC).", "pydefect, finite-size charge corrections, 36 runs: 1 to 4 s each on 4 vCPUs, summing to 84 s.", "Our DFT code, HSE06 single point of the perfect supercell for the step to the valence-band top (48 atoms, 1 k-point): 79 s on 16 vCPUs (Intel Xeon).", "Our DFT code, HSE06 single point with band edges for the step to the valence-band top (8 atoms, 125 k-points): 50 s on 16 vCPUs (Intel Xeon).", "Its runs, timed or not, include those on the perfect crystal, and the semilocal search for the defect's structures."]}}